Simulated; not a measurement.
{"formula": "Sc3PtIn3Sn2", "space_group": "P-62m", "property": "plasma frequency and Fermi velocity", "method": {"name": "r²SCAN", "program": "The DFT code and BoltzTraP2 26.3.1", "known_error": "In our tests on 28 metals, its plasma frequencies missed the measured ones by 13% in the median and were mostly too high, most of all in the magnets Fe and FeSn, at 1.7 and 2.6 times the measured."}, "notes": ["BoltzTraP2 interpolated the bands from 252 irreducible k-points. The sums over the Fermi surface are at 300 K, without spin–orbit coupling. The plasma frequency is Drude's, unscreened. All electrons are taken to have one mean free path λ, which isn't calculated. Correlations that make electrons heavier are left out."], "structure": {"cell": {"a": 7.407, "c": 4.204}, "sites": [["Sc", "3f", 0.3875, 0, 0], ["Pt", "1a", 0, 0, 0], ["In", "3g", 0.7573, 0, 0.5], ["Sn", "2d", "1/3", "2/3", 0.5]], "relaxed_in": "r²SCAN", "starting_structure": "a calculated one from the Alexandria database"}, "values": {"plasma_frequency_eV": 3.23, "rms_fermi_velocity_1e5_m_per_s": 3.61, "resistivity_times_mean_free_path_1e-16_ohm_m2": 19.2, "lowest_plasma_frequency_eV": 2.53, "highest_plasma_frequency_eV": 3.53, "resistivity_times_mean_free_path_along_best_axis_1e-16_ohm_m2": 16.5, "resistivity_times_mean_free_path_along_worst_axis_1e-16_ohm_m2": 28.6}, "ground_state": {"method": "r²SCAN", "program": "dft", "energy_above_hull_meV_per_atom": 83, "magnetic_order": "none"}, "notes_on_the_results": {"notes": ["The plasma frequency is 3.53 eV in the ab plane and 2.53 along c, with a root mean square of 3.23. On their own k-mesh, these sums have 0.68 states per eV and atom at the Fermi level.", "The resistivity times λ is 16.5 × 10⁻¹⁶ Ω m² in the ab plane and 28.6 along c, with a harmonic mean of 19.2."]}, "run_times": {"this_property": ["r²SCAN single point with band energies (9 atoms, 270 k-points, bands at 48 k-points): 54 s on 4 vCPUs (Intel Xeon).", "r²SCAN single point with band energies, 4 runs (9 atoms, 270 k-points): from 6 s (bands at 108 k-points) to 34 s (bands at 320 k-points) on 16 vCPUs, summing to 79 s.", "BoltzTraP2, band interpolation and Boltzmann transport, 3 runs (9 atoms, 4 bands): from 3 s (48 irreducible k-points) to 5 s (252 irreducible k-points) on 4 vCPUs (AMD EPYC), summing to 12 s.", "Together these used 25 vCPU-minutes."]}}